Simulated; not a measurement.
{"series": "Responses to fields and strains: Fluorite oxides, in a cell of 32 formula units, as a (001) film at -1% strain", "what_changes": "the host", "about": "These values are gathered from the members' own records, and the series may have further members that aren't given here. A pair of members is compared in the methods that have both. The methods disagree on it if two put it in opposite orders, each by more than any stated margin, and it's otherwise too close to tell if one is within that margin. Signs are counted likewise. A percentage is null where the mean size is within the margin. Agreement between methods doesn't show that they're right.", "quantities": [{"quantity": "the polar phase's static permittivity normal to the film", "methods_and_checks": ["DFT, for one domain at 0 K, from structures that the learned potential PET-MAD proposed. Each functional has its own relaxations. Against measurements, the static permittivity of stress-free cells in r²SCAN+rVV10 had errors of −31 to +145% (8 values) in HfO2 and its alloys and −11 to +27% (6 values) in ZrO2 and its alloys."], "members": [{"member": "Hf0.5Zr0.5O2", "r²SCAN+rVV10": 23.2, "r²SCAN": 23.9, "PBEsol": 24.0, "LDA": 22.6}, {"member": "HfO2", "r²SCAN+rVV10": 20.8, "r²SCAN": 21.3, "PBEsol": 21.6, "LDA": 20.4}, {"member": "ZrO2", "r²SCAN+rVV10": 26.1, "r²SCAN": 26.8, "PBEsol": 26.8, "LDA": 25.1}], "agreement": {"margin": 0.3, "all methods": {"on_each_member's_sign": {"agree": 3, "disagree": 0}, "on_each_pair's_order": {"agree": 3, "disagree": 0}}, "r²SCAN against r²SCAN+rVV10": {"on_each_member's_sign": {"agree": 3, "disagree": 0}, "on_each_pair's_order": {"agree": 3, "disagree": 0}, "mean_difference": 0.633, "mean_absolute_difference_as_percent_of_the_mean_size": 2.7, "mean_absolute_difference_in_changes_between_members_as_percent_of_their_mean_size": 3.8}, "PBEsol against r²SCAN+rVV10": {"on_each_member's_sign": {"agree": 3, "disagree": 0}, "on_each_pair's_order": {"agree": 3, "disagree": 0}, "mean_difference": 0.767, "mean_absolute_difference_as_percent_of_the_mean_size": 3.3, "mean_absolute_difference_in_changes_between_members_as_percent_of_their_mean_size": 1.9}, "LDA against r²SCAN+rVV10": {"on_each_member's_sign": {"agree": 3, "disagree": 0}, "on_each_pair's_order": {"agree": 3, "disagree": 0}, "mean_difference": -0.667, "mean_absolute_difference_as_percent_of_the_mean_size": 2.9, "mean_absolute_difference_in_changes_between_members_as_percent_of_their_mean_size": 11.3}}}, {"quantity": "the polar phase's e33, in C/m²", "methods_and_checks": ["DFT, for one domain at 0 K, from structures that the learned potential PET-MAD proposed. Each functional has its own relaxations. Signs are for an axis along the polarisation, as counted from the fluorite structure. This quantity wasn't checked against measurements in HfO2 or ZrO2."], "members": [{"member": "Hf0.5Zr0.5O2", "r²SCAN+rVV10": -1.21, "r²SCAN": -1.04, "PBEsol": -1.14, "LDA": -1.34}, {"member": "HfO2", "r²SCAN+rVV10": -1.11, "r²SCAN": -0.96, "PBEsol": -1.05, "LDA": -1.2}, {"member": "ZrO2", "r²SCAN+rVV10": -1.33, "r²SCAN": -1.14, "PBEsol": -1.24, "LDA": -1.49}], "agreement": {"margin": 0.015, "all methods": {"on_each_member's_sign": {"agree": 3, "disagree": 0}, "on_each_pair's_order": {"agree": 3, "disagree": 0}}, "r²SCAN against r²SCAN+rVV10": {"on_each_member's_sign": {"agree": 3, "disagree": 0}, "on_each_pair's_order": {"agree": 3, "disagree": 0}, "mean_difference": 0.17, "mean_absolute_difference_as_percent_of_the_mean_size": 14.0, "mean_absolute_difference_in_changes_between_members_as_percent_of_their_mean_size": 18.2}, "PBEsol against r²SCAN+rVV10": {"on_each_member's_sign": {"agree": 3, "disagree": 0}, "on_each_pair's_order": {"agree": 3, "disagree": 0}, "mean_difference": 0.0733, "mean_absolute_difference_as_percent_of_the_mean_size": 6.0, "mean_absolute_difference_in_changes_between_members_as_percent_of_their_mean_size": 13.6}, "LDA against r²SCAN+rVV10": {"on_each_member's_sign": {"agree": 3, "disagree": 0}, "on_each_pair's_order": {"agree": 3, "disagree": 0}, "mean_difference": -0.127, "mean_absolute_difference_as_percent_of_the_mean_size": 10.4, "mean_absolute_difference_in_changes_between_members_as_percent_of_their_mean_size": 31.8}}}, {"quantity": "the polar phase's d33 with its plane clamped, in pm/V", "methods_and_checks": ["DFT, for one domain at 0 K, from structures that the learned potential PET-MAD proposed. Each functional has its own relaxations. Signs are for an axis along the polarisation, as counted from the fluorite structure. This quantity wasn't checked against measurements in HfO2 or ZrO2."], "members": [{"member": "Hf0.5Zr0.5O2", "r²SCAN+rVV10": -2.98, "r²SCAN": -2.54, "PBEsol": -2.89, "LDA": -3.3}, {"member": "HfO2", "r²SCAN+rVV10": -2.62, "r²SCAN": -2.25, "PBEsol": -2.57, "LDA": -2.84}, {"member": "ZrO2", "r²SCAN+rVV10": -3.41, "r²SCAN": -2.87, "PBEsol": -3.27, "LDA": -3.82}], "agreement": {"margin": 0.05, "all methods": {"on_each_member's_sign": {"agree": 3, "disagree": 0}, "on_each_pair's_order": {"agree": 3, "disagree": 0}}, "r²SCAN against r²SCAN+rVV10": {"on_each_member's_sign": {"agree": 3, "disagree": 0}, "on_each_pair's_order": {"agree": 3, "disagree": 0}, "mean_difference": 0.45, "mean_absolute_difference_as_percent_of_the_mean_size": 15.0, "mean_absolute_difference_in_changes_between_members_as_percent_of_their_mean_size": 21.5}, "PBEsol against r²SCAN+rVV10": {"on_each_member's_sign": {"agree": 3, "disagree": 0}, "on_each_pair's_order": {"agree": 3, "disagree": 0}, "mean_difference": 0.0933, "mean_absolute_difference_as_percent_of_the_mean_size": 3.1, "mean_absolute_difference_in_changes_between_members_as_percent_of_their_mean_size": 11.4}, "LDA against r²SCAN+rVV10": {"on_each_member's_sign": {"agree": 3, "disagree": 0}, "on_each_pair's_order": {"agree": 3, "disagree": 0}, "mean_difference": -0.317, "mean_absolute_difference_as_percent_of_the_mean_size": 10.5, "mean_absolute_difference_in_changes_between_members_as_percent_of_their_mean_size": 24.1}}}, {"quantity": "the tetragonal phase's static permittivity normal to the film, with its fourfold axis in the film's plane", "methods_and_checks": ["DFT, for one domain at 0 K, from structures that the learned potential PET-MAD proposed. Each functional has its own relaxations. Against measurements, the static permittivity of stress-free cells in r²SCAN+rVV10 had errors of −31 to +145% (8 values) in HfO2 and its alloys and −11 to +27% (6 values) in ZrO2 and its alloys."], "members": [{"member": "Hf0.5Zr0.5O2", "r²SCAN+rVV10": 72.1, "r²SCAN": 88.5, "PBEsol": 78.0, "LDA": 59.3}, {"member": "HfO2", "r²SCAN+rVV10": 89.8, "r²SCAN": 120.2, "PBEsol": 99.2, "LDA": 71.7}, {"member": "ZrO2", "r²SCAN+rVV10": 60.0, "r²SCAN": 69.2, "PBEsol": 64.8, "LDA": 50.9}], "agreement": {"margin": 0.7, "all methods": {"on_each_member's_sign": {"agree": 3, "disagree": 0}, "on_each_pair's_order": {"agree": 3, "disagree": 0}}, "r²SCAN against r²SCAN+rVV10": {"on_each_member's_sign": {"agree": 3, "disagree": 0}, "on_each_pair's_order": {"agree": 3, "disagree": 0}, "mean_difference": 18.7, "mean_absolute_difference_as_percent_of_the_mean_size": 25.2, "mean_absolute_difference_in_changes_between_members_as_percent_of_their_mean_size": 71.1}, "PBEsol against r²SCAN+rVV10": {"on_each_member's_sign": {"agree": 3, "disagree": 0}, "on_each_pair's_order": {"agree": 3, "disagree": 0}, "mean_difference": 6.7, "mean_absolute_difference_as_percent_of_the_mean_size": 9.1, "mean_absolute_difference_in_changes_between_members_as_percent_of_their_mean_size": 15.4}, "LDA against r²SCAN+rVV10": {"on_each_member's_sign": {"agree": 3, "disagree": 0}, "on_each_pair's_order": {"agree": 3, "disagree": 0}, "mean_difference": -13.3, "mean_absolute_difference_as_percent_of_the_mean_size": 18.0, "mean_absolute_difference_in_changes_between_members_as_percent_of_their_mean_size": 30.2}}}, {"quantity": "the monoclinic phase's static permittivity normal to the film, with its long axis (when stress-free) along the film's normal and its twofold axis in the film's plane", "methods_and_checks": ["DFT, for one domain at 0 K, from structures that the learned potential PET-MAD proposed. Each functional has its own relaxations. Against measurements, the static permittivity of stress-free cells in r²SCAN+rVV10 had errors of −31 to +145% (8 values) in HfO2 and its alloys and −11 to +27% (6 values) in ZrO2 and its alloys."], "members": [{"member": "Hf0.5Zr0.5O2", "r²SCAN+rVV10": 15.2, "r²SCAN": 15.5, "PBEsol": 15.8, "LDA": 15.0}, {"member": "HfO2", "r²SCAN+rVV10": 14.4, "r²SCAN": 14.7, "PBEsol": 15.0, "LDA": 14.3}, {"member": "ZrO2", "r²SCAN+rVV10": 16.1, "r²SCAN": 16.4, "PBEsol": 16.7, "LDA": 15.8}], "agreement": {"margin": 0.2, "all methods": {"on_each_member's_sign": {"agree": 3, "disagree": 0}, "on_each_pair's_order": {"agree": 3, "disagree": 0}}, "r²SCAN against r²SCAN+rVV10": {"on_each_member's_sign": {"agree": 3, "disagree": 0}, "on_each_pair's_order": {"agree": 3, "disagree": 0}, "mean_difference": 0.3, "mean_absolute_difference_as_percent_of_the_mean_size": 2.0, "mean_absolute_difference_in_changes_between_members_as_percent_of_their_mean_size": 0.0}, "PBEsol against r²SCAN+rVV10": {"on_each_member's_sign": {"agree": 3, "disagree": 0}, "on_each_pair's_order": {"agree": 3, "disagree": 0}, "mean_difference": 0.6, "mean_absolute_difference_as_percent_of_the_mean_size": 3.9, "mean_absolute_difference_in_changes_between_members_as_percent_of_their_mean_size": 0.0}, "LDA against r²SCAN+rVV10": {"on_each_member's_sign": {"agree": 3, "disagree": 0}, "on_each_pair's_order": {"agree": 3, "disagree": 0}, "mean_difference": -0.2, "mean_absolute_difference_as_percent_of_the_mean_size": 1.3, "mean_absolute_difference_in_changes_between_members_as_percent_of_their_mean_size": 11.8}}}]}